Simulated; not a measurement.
{"formula": "NiRh2Ir", "space_group": "I4/mmm", "property": "electric field gradients and quadrupole couplings", "method": {"name": "r²SCAN", "program": "our DFT code", "known_error": "These runs use our DFT code's usual PAW data, as the ground state did."}, "notes": ["The gradients are for atoms at rest. Vzz is the tensor's principal value of largest size. A coupling is the size of eQVzz/h, for the isotope's tabulated quadrupole moment Q (Stone, IAEA, INDC(NDS)-0833, 2021).", "Spin–orbit coupling is left out, which can move the gradients at and beside Ir. In our tests it moved some heavy elements' by next to nothing, and Bi's in Bi₂Se₃ by over half.", "The gradients are those of the magnetic state, whose order, uneven filling of the orbitals or slight distortion can give a site a gradient or an asymmetry that the structure's symmetry forbids. Where it makes a site's atoms differ, the largest is given. An NQR line leaves out the hyperfine field of that order, which would split it.", "The remaining notes are on the crystal's structure and ground state.", "r²SCAN can give a metal moments that are too large, or that the real one lacks, and can choose the wrong order."], "caution": "Some of these results are doubtful; see the notes after them.", "structure": {"cell": {"a": 3.731, "c": 7.541}, "sites": [["Ni", "2a", 0, 0, 0], ["Rh", "4d", 0, 0.5, 0.25], ["Ir", "2b", 0, 0, 0.5]], "relaxed_in": "r²SCAN", "starting_structure": "a calculated one from the Alexandria database"}, "values": {"sites": {"Ni": {"Vzz_1e21_V_per_m2": -3.98, "asymmetry": 0.01, "isotope": "61Ni", "quadrupole_coupling_size_MHz": 15.6, "highest_NQR_line_MHz": 7.79}, "Rh": {"Vzz_1e21_V_per_m2": 0.89, "asymmetry": 0.16}, "Ir": {"Vzz_1e21_V_per_m2": -3.61, "asymmetry": 0.03, "Vzz_axis": "along c", "isotope": "191Ir", "quadrupole_coupling_size_MHz": 71.1, "highest_NQR_line_MHz": 35.6}}}, "ground_state": {"method": "r²SCAN", "program": "our DFT code", "energy_above_hull_meV_per_atom": 14, "magnetic_order": "antiferromagnetic"}, "notes_on_the_results": {"notes": ["By Löwdin's projections in our DFT code, Ir's d orbitals hold 7.86 electrons, and dxy + dx²−y² − (dxz + dyz)/2 − dz² is +0.07, with z along the axis of Vzz. These counts move charge from anions to cations, so they compare only between sites with like neighbours, and to about 0.03 electron. A positive imbalance makes Vzz more positive, but uneven p orbitals, which aren't counted, often outweigh it.", "The gradient at Ir is less sure than the known error says.", "The gradient at Ni is less sure than the known error says. In our repeats of gradients over 0.3 × 10²¹ V/m² that passed our other checks, our DFT code's and VASP's sizes differed by over a quarter at 17 of 48 sites of Ni, against 4% of the sites of most other elements.", "At Ni and Rh, a coarser mesh of k-points may change the gradient by up to a quarter, or by 0.04 × 10²¹ V/m² where it is small."]}, "run_times": {"this_property": ["Our DFT code, r²SCAN single point with electric field gradients (8 atoms, 3,888 k-points, spin-polarised): 4.2 min on 16 vCPUs (Intel Xeon).", "Our DFT code, r²SCAN single point with electric field gradients on a coarser k-mesh as a check (8 atoms, 1,944 k-points, spin-polarised): 2.5 min on 16 vCPUs (Intel Xeon).", "Our DFT code, r²SCAN single point (8 atoms, 2,400 k-points, spin-polarised): 2.3 min on 16 vCPUs (AMD EPYC).", "Together these used 2.4 vCPU-hours."]}}